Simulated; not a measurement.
{"material": "amorphous SiO₂/largely crystalline HfO₂ with an oxide layer of 75% Mg and 25% Ca", "family": "dipole layers between amorphous silica and largely crystalline hafnia", "design": {"dopant": "Mg", "codopant": "Ca", "share": 25}, "added_cations_1e14_per_cm2": {"Ca": 1.81, "Mg": 5.44}, "method": "Learned potentials made this structure. NEP89 quenched the two films, and PET-MAD relaxed them, and then, with every mass set to 25 u, melted the middle of the stack at 5000 K, held it at 3200 K for 4.5 ps, cooled it to 1400 K in 9 ps and then to 100 K, and relaxed it. r²SCAN at 500 eV (PAW, Γ point, dipole correction) then relaxed it for up to 12 steps, towards 0.12 eV/Å. Atoms tagged 0 stayed where the potentials put them, and those tagged 2 moved as one body. The undoped stacks' and crystalline oxides' values were calculated beforehand in the DFT code, with the same PAW files. A threshold shift is the vacuum step of a blank, which is the same stack with a layer of HfO₂, less this stack's.", "check_against_measurements": "This method missed its check: for six elements, differences between mean shifts were 0.32 V off, where 0.25 was allowed and predicting no change gives 0.44. That supports a large change's direction, and not its size. The other quantities are unchecked. No measured shift was compared for Ca.", "limits": "There is no silicon channel, gate metal or fixed charge, and the layer was put at the interface by hand. The potentials have no explicit long-range electrostatics. PET-MAD's energies favour large dipoles more than r²SCAN's do, so it probably exaggerates differences between layers. The slab's free faces can set its gap. The melt's height is fixed by an assumed volume for each oxide, which the added thickness mostly repeats.", "note": "This is one small glass. Its step scatters from glass to glass by 0.6 to 1.2 V, depending on the layer, so only the mean of many is a prediction. A state's shares are as the DFT code divides it among the atoms, and another division would give other shares.", "zero_of_the_shifts": "The blank only adds HfO₂ to HfO₂, which should shift nothing, yet its vacuum step lies 0.26 ± 0.05 V from that of the stack with no layer, for an unknown cause. So the zero of these shifts is unsure by about that much, and those from the blank were mostly more negative than the measured ones.", "threshold_shift_of_all_cells_V": {"mean": -0.391, "standard_error": 0.074, "cells": 128, "mean_from_the_stack_with_no_layer": -0.126}, "r2SCAN": {"vacuum_step_hafnia_less_silica_eV": -0.158, "slab_gap_eV": 4.077, "highest_filled_state_shares": {"Si": 0.02, "O": 0.95, "Hf": 0.02, "Ca": 0.0, "Mg": 0.01}, "lowest_empty_state_shares": {"Si": 0.15, "O": 0.65, "Hf": 0.11, "Ca": 0.01, "Mg": 0.08}, "threshold_shift_V": -0.803, "largest_force_left_eV_per_angstrom": 0.108, "dopants": {"Ca": {"effective_coordination_number": 4.83, "oxygen_bond_angstrom": 2.339, "share_of_its_oxygens_on_Si": 0.5, "share_of_its_oxygens_on_Hf": 0.7}, "Mg": {"effective_coordination_number": 3.87, "oxygen_bond_angstrom": 1.997, "share_of_its_oxygens_on_Si": 0.77, "share_of_its_oxygens_on_Hf": 0.41}}, "Si_O_Si_bridges": 37, "oxygens_on_one_Si": 22, "O_O_bonds": 0}, "structure_from_the_learned_potentials": {"cell_angstrom": [10.5, 10.5, 28.0], "elements": "Si O Si O O Si Si O Si O O O O Si O Si O O O O Si O Si O O Si Si Si O O O O Si O O Si O O O Si O O O Si O Si O O O O O O O Si Si O O O O O O O Si Si Si O Si O O Si O O Hf Hf Hf Hf Hf O O O Hf Hf O Hf Hf O O O O O O Hf O O O O O O Hf Hf O Hf O O O O O O Hf O O O Hf O Hf O Hf Hf O O O O O Hf O Hf O O O O O Hf Hf O Hf Hf O O O O O O O O Ca Mg O O O O Ca Mg O O Mg Mg O Mg O Mg", "tags": "1111001010010000000001011110000101010010101000101011001100011111111100112221222221112211211212121111121211121212221211212212121212211221211121221111111111111111", "positions_angstrom": [[6.864, 4.705, 9.065], [2.704, 8.976, 9.655], [8.082, 1.018, 16.907], [7.093, 0.156, 13.013], [0.617, 8.298, 5.756], [5.634, 7.336, 8.436], [7.202, 5.222, 14.19], [6.863, 6.361, 8.886], [9.785, 7.753, 10.904], [8.092, 10.269, 7.832], [0.619, 5.64, 5.891], [5.052, 7.706, 9.916], [3.835, 1.949, 5.265], [0.667, 4.243, 6.721], [4.625, 6.351, 7.61], [8.202, 0.136, 6.237], [4.425, 3.103, 7.507], [7.179, 9.641, 5.426], [0.771, 4.534, 8.32], [8.822, 2.155, 8.466], [4.677, 1.736, 8.345], [5.456, 4.341, 9.699], [8.435, 2.931, 7.099], [3.521, 7.971, 12.034], [7.496, 5.228, 12.539], [2.575, 7.363, 13.276], [2.665, 1.659, 10.92], [1.352, 7.004, 6.352], [7.817, 1.752, 6.114], [5.42, 7.312, 5.264], [9.778, 3.491, 6.399], [0.089, 9.012, 10.238], [3.579, 0.453, 5.908], [4.984, 2.166, 13.957], [2.006, 3.444, 6.289], [3.986, 8.779, 10.699], [9.753, 10.49, 5.757], [1.272, 7.04, 7.985], [4.814, 10.111, 10.855], [5.799, 8.831, 5.83], [1.489, 0.712, 10.211], [2.869, 7.014, 5.803], [2.192, 3.174, 11.113], [7.788, 0.97, 8.88], [6.238, 1.427, 8.669], [0.658, 9.84, 6.253], [8.023, 4.439, 10.164], [2.009, 0.063, 5.699], [10.271, 6.416, 10.07], [0.725, 9.852, 7.862], [3.068, 1.106, 12.392], [9.531, 7.554, 17.819], [3.978, 0.544, 7.486], [3.627, 3.347, 6.111], [0.066, 8.682, 13.547], [7.995, 0.532, 10.37], [5.976, 8.555, 7.423], [4.214, 4.76, 5.512], [7.401, 4.099, 7.622], [3.415, 7.292, 14.683], [10.171, 7.491, 12.468], [3.87, 1.946, 9.771], [8.27, 3.978, 11.711], [1.046, 5.933, 9.148], [3.807, 0.972, 13.87], [1.902, 6.007, 12.91], [1.285, 9.737, 9.428], [9.852, 3.78, 11.947], [4.566, 9.791, 5.347], [4.319, 6.324, 6.007], [7.557, 2.585, 12.126], [2.265, 5.616, 10.102], [6.917, 4.411, 21.204], [9.504, 2.658, 22.303], [4.254, 9.66, 22.296], [5.11, 8.308, 14.581], [9.506, 9.657, 22.3], [8.357, 0.911, 22.728], [5.508, 6.158, 20.72], [2.786, 6.16, 20.915], [1.67, 4.411, 21.207], [5.628, 6.359, 18.607], [6.416, 4.389, 19.012], [0.211, 2.686, 18.58], [9.503, 6.156, 22.302], [5.548, 4.413, 22.679], [1.518, 7.746, 19.049], [1.546, 4.413, 19.033], [0.297, 7.912, 22.669], [9.619, 8.411, 14.836], [4.513, 10.042, 13.963], [1.67, 7.911, 21.199], [9.827, 9.97, 12.892], [8.356, 4.411, 22.731], [7.065, 8.593, 15.119], [0.297, 4.406, 22.677], [4.254, 8.039, 18.924], [1.461, 1.036, 18.994], [2.954, 7.816, 17.426], [2.573, 4.513, 16.992], [2.887, 1.19, 15.17], [6.919, 7.905, 21.201], [7.067, 3.719, 14.821], [2.783, 2.662, 20.919], [6.576, 0.86, 19.22], [3.021, 4.379, 15.096], [1.52, 2.715, 17.032], [0.259, 2.653, 20.721], [5.594, 2.467, 18.586], [8.038, 6.156, 20.909], [6.795, 7.97, 19.084], [5.504, 2.668, 20.719], [6.92, 0.91, 21.201], [2.783, 9.661, 20.907], [2.588, 0.9, 17.129], [5.546, 0.912, 22.668], [8.299, 7.504, 16.229], [5.704, 9.593, 18.437], [8.357, 7.903, 22.728], [9.573, 4.401, 18.148], [8.033, 2.662, 20.914], [3.107, 7.914, 22.726], [9.442, 1.251, 17.856], [4.254, 2.662, 22.305], [4.46, 3.347, 17.043], [1.668, 0.91, 21.201], [7.146, 2.394, 17.291], [3.107, 0.909, 22.726], [3.993, 5.914, 17.509], [0.256, 9.662, 20.715], [5.548, 7.911, 22.672], [4.869, 3.846, 15.1], [7.895, 8.977, 13.261], [3.106, 4.414, 22.736], [4.255, 6.161, 22.305], [0.238, 6.148, 18.573], [5.506, 9.656, 20.712], [7.014, 6.161, 17.131], [8.402, 6.004, 14.909], [4.777, 8.735, 16.63], [0.262, 6.156, 20.722], [1.472, 6.208, 16.958], [0.297, 0.905, 22.675], [8.03, 9.658, 20.919], [9.634, 1.313, 11.693], [1.118, 4.714, 11.805], [8.356, 1.129, 15.358], [4.339, 0.807, 18.074], [5.657, 5.689, 14.483], [6.238, 7.89, 12.848], [0.006, 9.615, 18.46], [6.314, 0.7, 11.357], [7.44, 10.048, 17.314], [8.21, 8.05, 11.073], [7.77, 4.323, 17.386], [7.186, 1.863, 14.013], [1.926, 9.557, 17.046], [6.652, 6.905, 11.232], [1.64, 8.687, 13.647], [3.569, 4.188, 9.984]]}, "structure_after_r2SCAN": {"cell_angstrom": [10.5, 10.5, 28.0], "elements": "Si O Si O O Si Si O Si O O O O Si O Si O O O O Si O Si O O Si Si Si O O O O Si O O Si O O O Si O O O Si O Si O O O O O O O Si Si O O O O O O O Si Si Si O Si O O Si O O Hf Hf Hf Hf Hf O O O Hf Hf O Hf Hf O O O O O O Hf O O O O O O Hf Hf O Hf O O O O O O Hf O O O Hf O Hf O Hf Hf O O O O O Hf O Hf O O O O O Hf Hf O Hf Hf O O O O O O O O Ca Mg O O O O Ca Mg O O Mg Mg O Mg O Mg", "tags": "1111001010010000000001011110000101010010101000101011001100011111111100112221222221112211211212121111121211121212221211212212121212211221211121221111111111111111", "positions_angstrom": [[6.91, 4.702, 9.055], [2.772, 9.035, 9.66], [8.267, 0.91, 16.553], [7.166, 0.241, 12.886], [0.617, 8.298, 5.756], [5.634, 7.336, 8.436], [7.294, 5.42, 14.022], [6.863, 6.361, 8.886], [9.88, 7.753, 10.89], [8.092, 10.269, 7.832], [0.619, 5.64, 5.891], [5.054, 7.709, 9.895], [3.835, 1.949, 5.265], [0.667, 4.243, 6.721], [4.625, 6.351, 7.61], [8.202, 0.136, 6.237], [4.425, 3.103, 7.507], [7.179, 9.641, 5.426], [0.771, 4.534, 8.32], [8.822, 2.155, 8.466], [4.677, 1.736, 8.345], [5.54, 4.312, 9.746], [8.435, 2.931, 7.099], [3.624, 8.068, 12.079], [7.577, 5.316, 12.37], [2.546, 7.468, 13.232], [2.643, 1.694, 10.837], [1.352, 7.004, 6.352], [7.817, 1.752, 6.114], [5.42, 7.312, 5.264], [9.778, 3.491, 6.399], [0.21, 8.983, 10.236], [3.579, 0.453, 5.908], [5.118, 2.206, 13.649], [2.006, 3.444, 6.289], [4.072, 8.836, 10.686], [9.753, 10.49, 5.757], [1.272, 7.04, 7.985], [4.917, 10.159, 10.751], [5.799, 8.831, 5.83], [1.479, 0.77, 10.104], [2.869, 7.014, 5.803], [2.199, 3.204, 11.084], [7.788, 0.97, 8.88], [6.238, 1.427, 8.669], [0.658, 9.84, 6.253], [8.15, 4.484, 10.061], [2.009, 0.063, 5.699], [10.411, 6.376, 10.154], [0.725, 9.852, 7.862], [3.109, 1.067, 12.232], [9.622, 7.499, 17.561], [3.978, 0.544, 7.486], [3.627, 3.347, 6.111], [0.075, 8.823, 13.541], [8.031, 0.543, 10.36], [5.976, 8.555, 7.423], [4.214, 4.76, 5.512], [7.401, 4.099, 7.622], [3.379, 7.374, 14.648], [10.102, 7.607, 12.504], [3.871, 1.994, 9.738], [8.354, 4.046, 11.616], [1.121, 5.919, 9.142], [3.94, 0.995, 13.65], [1.865, 6.149, 12.789], [1.338, 9.753, 9.402], [9.915, 3.821, 11.904], [4.566, 9.791, 5.347], [4.319, 6.324, 6.007], [7.605, 2.67, 12.0], [2.39, 5.616, 10.025], [7.074, 4.314, 20.772], [9.661, 2.561, 21.87], [4.41, 9.564, 21.863], [5.172, 8.261, 14.22], [9.663, 9.561, 21.868], [8.514, 0.815, 22.296], [5.664, 6.062, 20.287], [2.943, 6.063, 20.482], [1.827, 4.314, 20.774], [5.711, 6.26, 18.197], [6.554, 4.287, 18.565], [0.303, 2.633, 18.183], [9.66, 6.06, 21.869], [5.705, 4.317, 22.246], [1.662, 7.642, 18.609], [1.677, 4.331, 18.613], [0.454, 7.816, 22.236], [9.689, 8.627, 14.866], [4.643, 10.077, 13.762], [1.827, 7.814, 20.766], [9.899, 10.075, 12.778], [8.513, 4.314, 22.298], [7.058, 8.65, 14.774], [0.454, 4.31, 22.244], [4.376, 7.937, 18.52], [1.592, 0.962, 18.597], [3.075, 7.724, 16.963], [2.63, 4.428, 16.598], [2.998, 1.26, 14.894], [7.076, 7.809, 20.768], [7.224, 3.908, 14.698], [2.94, 2.566, 20.486], [6.741, 0.754, 18.777], [3.118, 4.338, 14.686], [1.589, 2.64, 16.639], [0.416, 2.556, 20.288], [5.739, 2.369, 18.166], [8.195, 6.06, 20.476], [6.94, 7.881, 18.611], [5.661, 2.572, 20.287], [7.077, 0.814, 20.768], [2.94, 9.565, 20.475], [2.701, 0.838, 16.817], [5.703, 0.816, 22.235], [8.233, 7.733, 16.138], [5.786, 9.498, 18.064], [8.514, 7.807, 22.296], [9.675, 4.315, 17.715], [8.189, 2.566, 20.481], [3.264, 7.818, 22.293], [9.562, 1.156, 17.552], [4.411, 2.566, 21.872], [4.559, 3.274, 16.654], [1.824, 0.814, 20.768], [7.251, 2.243, 16.844], [3.264, 0.812, 22.294], [4.084, 5.802, 17.094], [0.412, 9.565, 20.282], [5.704, 7.814, 22.239], [4.96, 3.904, 14.773], [7.948, 9.047, 13.02], [3.263, 4.317, 22.303], [4.412, 6.064, 21.872], [0.342, 6.076, 18.159], [5.663, 9.56, 20.28], [7.077, 6.106, 16.733], [8.447, 6.322, 14.627], [4.949, 8.666, 16.294], [0.419, 6.059, 20.289], [1.543, 6.11, 16.529], [0.454, 0.809, 22.242], [8.187, 9.561, 20.486], [9.682, 1.404, 11.635], [1.156, 4.745, 11.784], [8.62, 1.126, 15.028], [4.468, 0.728, 17.71], [5.698, 5.806, 14.174], [6.306, 7.969, 12.52], [0.174, 9.522, 18.049], [6.334, 0.833, 11.304], [7.696, 9.878, 16.918], [8.312, 8.055, 10.866], [7.877, 4.247, 16.859], [7.32, 1.947, 13.879], [2.085, 9.494, 16.652], [6.797, 6.877, 11.05], [1.657, 8.811, 13.557], [3.651, 4.184, 10.001]]}, "run_times": ["melt and quench of 2 cells with the learned potential PET-MAD, 64 runs (160 atoms): 2,763 to 6,867 s each on 4 vCPUs (AMD EPYC).", "r²SCAN relaxation, 128 runs (160 atoms): 96 to 1,149 s each on 16 vCPUs (AMD EPYC, Intel Xeon).", "HSE06 single point, 4 runs (160 atoms): 396 to 776 s each on 16 vCPUs (AMD EPYC, Intel Xeon)."]}